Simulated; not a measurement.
{"series": "Mg on Si's site in ordered SiGe, at each charge, as a scatterer of heat", "what_changes": "the charge", "about": "These values are gathered from the members' own records, and the series may have further members that aren't given here. A pair of members is compared in the methods that have both. The methods disagree on it if two put it in opposite orders, each by more than any stated margin, and it's otherwise too close to tell if one is within that margin. Signs are counted likewise. A percentage is null where the mean size is within the margin. Agreement between methods doesn't show that they're right.", "quantities": [{"quantity": "the thermal resistivity that 1e20 defects per cm³ add at 300 K, in m K/kW", "methods_and_checks": ["Each value is from VASP's force constants in that method, our T-matrix for one defect, and phono3py's Boltzmann equation, with our own sum over the three lowest branches. HSE06 and PBEsol take part of their force constants from r²SCAN, so the three aren't independent. Scattering by free carriers is left out, and for dopants that give them the measured added resistivity is typically four times r²SCAN's. For other impurities r²SCAN's is typically off by a factor of 1.6, either way. Both missed our pass mark of 1.5. Defects nearly always lower the conductivity, so the tally of signs says little here."], "members": [{"member": "a charge of 0", "note": "It's rough in every method, for a reason that its own record gives.", "r²SCAN": 15.1, "HSE06": 14.7, "PBEsol": 17.2}, {"member": "a charge of −2", "r²SCAN": 11.6, "HSE06": 11.3, "PBEsol": 14.1}], "agreement": {"all methods": {"on_each_member's_sign": {"agree": 2, "disagree": 0}, "on_each_pair's_order": {"agree": 1, "disagree": 0}}, "HSE06 against r²SCAN": {"on_each_member's_sign": {"agree": 2, "disagree": 0}, "on_each_pair's_order": {"agree": 1, "disagree": 0}, "mean_difference": -0.35, "mean_absolute_difference_as_percent_of_the_mean_size": 2.6, "mean_absolute_difference_in_changes_between_members_as_percent_of_their_mean_size": 2.9}, "PBEsol against r²SCAN": {"on_each_member's_sign": {"agree": 2, "disagree": 0}, "on_each_pair's_order": {"agree": 1, "disagree": 0}, "mean_difference": 2.3, "mean_absolute_difference_as_percent_of_the_mean_size": 17.2, "mean_absolute_difference_in_changes_between_members_as_percent_of_their_mean_size": 11.4}}}, {"quantity": "the fall in the conductivity, as a mean over directions, at 300 K with 1e20 defects per cm³, in per cent", "methods_and_checks": ["Each value is from VASP's force constants in that method, our T-matrix for one defect, and phono3py's Boltzmann equation, with our own sum over the three lowest branches. HSE06 and PBEsol take part of their force constants from r²SCAN, so the three aren't independent. Scattering by free carriers is left out, and for dopants that give them the measured added resistivity is typically four times r²SCAN's. For other impurities r²SCAN's is typically off by a factor of 1.6, either way. Both missed our pass mark of 1.5. Defects nearly always lower the conductivity, so the tally of signs says little here."], "members": [{"member": "a charge of 0", "note": "It's rough in every method, for a reason that its own record gives.", "r²SCAN": 65.9, "HSE06": 66.3, "PBEsol": 64.9}, {"member": "a charge of −2", "r²SCAN": 59.8, "HSE06": 60.0, "PBEsol": 60.2}], "agreement": {"margin": 1.0, "all methods": {"on_each_member's_sign": {"agree": 2, "disagree": 0}, "on_each_pair's_order": {"agree": 1, "disagree": 0}}, "HSE06 against r²SCAN": {"on_each_member's_sign": {"agree": 2, "disagree": 0}, "on_each_pair's_order": {"agree": 1, "disagree": 0}, "mean_difference": 0.3, "mean_absolute_difference_as_percent_of_the_mean_size": 0.5, "mean_absolute_difference_in_changes_between_members_as_percent_of_their_mean_size": 3.3}, "PBEsol against r²SCAN": {"on_each_member's_sign": {"agree": 2, "disagree": 0}, "on_each_pair's_order": {"agree": 1, "disagree": 0}, "mean_difference": -0.3, "mean_absolute_difference_as_percent_of_the_mean_size": 1.1, "mean_absolute_difference_in_changes_between_members_as_percent_of_their_mean_size": 23.0}}}, {"quantity": "the guest's mean stiffness against being moved alone, as a change in per cent from that of the atom that it replaces", "methods_and_checks": ["Each value is from VASP's force constants in that method, our T-matrix for one defect, and phono3py's Boltzmann equation, with our own sum over the three lowest branches. HSE06 and PBEsol take part of their force constants from r²SCAN, so the three aren't independent. Scattering by free carriers is left out, and for dopants that give them the measured added resistivity is typically four times r²SCAN's. For other impurities r²SCAN's is typically off by a factor of 1.6, either way. Both missed our pass mark of 1.5."], "members": [{"member": "a charge of 0", "note": "It's rough in every method, for a reason that its own record gives.", "r²SCAN": -51.0, "HSE06": -54.0, "PBEsol": -49.0}, {"member": "a charge of −2", "r²SCAN": -34.0, "HSE06": -36.0, "PBEsol": -35.0}], "agreement": {"margin": 2.0, "all methods": {"on_each_member's_sign": {"agree": 2, "disagree": 0}, "on_each_pair's_order": {"agree": 1, "disagree": 0}}, "HSE06 against r²SCAN": {"on_each_member's_sign": {"agree": 2, "disagree": 0}, "on_each_pair's_order": {"agree": 1, "disagree": 0}, "mean_difference": -2.5, "mean_absolute_difference_as_percent_of_the_mean_size": 5.9, "mean_absolute_difference_in_changes_between_members_as_percent_of_their_mean_size": 5.9}, "PBEsol against r²SCAN": {"on_each_member's_sign": {"agree": 2, "disagree": 0}, "on_each_pair's_order": {"agree": 1, "disagree": 0}, "mean_difference": 0.5, "mean_absolute_difference_as_percent_of_the_mean_size": 3.5, "mean_absolute_difference_in_changes_between_members_as_percent_of_their_mean_size": 17.6}}}]}